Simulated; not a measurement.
{"formula": "KLaTiS4", "space_group": "P2_1/m", "property": "electric field gradients and quadrupole couplings", "method": {"name": "r²SCAN+rVV10", "program": "dft", "known_error": "In our tests on 74 crystals, 83 quadrupole couplings of various elements lay typically 10% from the measured ones, and within 25% four times in five, though small ones can be far off."}, "notes": ["The gradients are for atoms at rest. Vzz is the tensor's principal value of largest size. A coupling is the size of eQVzz/h, for the isotope's tabulated quadrupole moment Q (Stone, IAEA, INDC(NDS)-0833, 2021). A site's number counts its element's sites in the structure's order.", "The remaining notes are on the crystal's structure and ground state.", "The gap in r²SCAN+rVV10 is typically 20 to 30% too narrow, by our tests."], "caution": "Some of these results are doubtful; see the notes after them.", "values": {"sites": {"K": {"Vzz_1e21_V_per_m2": 0.48, "asymmetry": 0.9, "isotope": "39K", "quadrupole_coupling_size_MHz": 0.697, "highest_NQR_line_MHz": 0.392}, "La": {"Vzz_1e21_V_per_m2": 9.77, "asymmetry": 0.5, "Vzz_axis": "along b", "isotope": "139La", "quadrupole_coupling_size_MHz": 48.7, "highest_NQR_line_MHz": 10.2}, "Ti": {"Vzz_1e21_V_per_m2": -3.56, "asymmetry": 0.3, "isotope": "49Ti", "quadrupole_coupling_size_MHz": 21.3, "highest_NQR_line_MHz": 4.51}, "S1": {"Vzz_1e21_V_per_m2": -2.48, "asymmetry": 0.76, "isotope": "33S", "quadrupole_coupling_size_MHz": 4.16, "highest_NQR_line_MHz": 2.27}, "S2": {"Vzz_1e21_V_per_m2": -1.68, "asymmetry": 0.79, "isotope": "33S", "quadrupole_coupling_size_MHz": 2.82, "highest_NQR_line_MHz": 1.55}, "S3": {"Vzz_1e21_V_per_m2": -2.12, "asymmetry": 0.31, "isotope": "33S", "quadrupole_coupling_size_MHz": 3.55, "highest_NQR_line_MHz": 1.81}}}, "structure": {"cell": {"a": 6.846, "b": 6.632, "c": 8.636, "beta": 107.99}, "sites": [["K", "2e", 0.2227, 0.25, 0.4337], ["La", "2e", 0.2706, 0.25, 0.9451], ["Ti", "2e", 0.7177, 0.25, 0.8097], ["S", "2e", 0.9132, 0.25, 0.0706], ["S", "2e", 0.9218, 0.25, 0.6515], ["S", "4f", 0.5055, 0.0077, 0.226]], "relaxed_in": "r²SCAN+rVV10", "starting_structure": "a calculated one from the Alexandria database"}, "ground_state": {"method": "r²SCAN+rVV10", "program": "dft", "energy_above_hull_meV_per_atom": 21, "magnetic_order": "none"}, "notes_on_the_results": {"notes": ["Where the asymmetry is near 1, Vzz's sign and axis say little."]}, "run_times": {"this_property": ["r²SCAN+rVV10 single point with electric field gradients (14 atoms, 96 k-points): 13 s on 16 vCPUs (Intel Xeon)."]}}